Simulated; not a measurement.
{"formula": "GaAlP2", "space_group": "I-42d", "property": "Seebeck coefficient against doping and temperature", "of": {"carriers": "holes"}, "method": {"name": "Boltzmann equation at a constant relaxation time, on r²SCAN's bands with spin–orbit coupling", "program": "The DFT code and BoltzTraP2 26.3.1"}, "notes": ["BoltzTraP2 interpolated the bands from 332 k-points that symmetry leaves distinct, and misses further points near the edges by about 2 meV.", "Each mass is that of one parabolic band with as many holes and the same conductivity or Seebeck coefficient.", "The values without an axis are for grains of all orientations side by side.", "While one sign of carrier conducts, the coefficient depends on how the relaxation time changes with energy, and not on its length. The second set of values has scattering in proportion to the density of states, which in doped crystals missed measurements by more, nearly always falling short, and sometimes had the wrong sign.", "Doping only moves the Fermi level in the static crystal's bands, which is crude at 10²¹ per cm³. Phonon drag and polarons are left out, and whether the crystal can be so doped or so heated isn't calculated.", "The remaining notes are on the crystal's structure and ground state.", "The gap in r²SCAN is typically 20 to 30% too narrow, by our tests."], "caution": "Some of these results are doubtful; see the notes after them.", "values": {"net_doping_per_cm3": [1e+18, 1e+19, 1e+20, 1e+21], "seebeck_coefficient_microvolt_per_K": {"300 K": [553, 357, 180, 51], "600 K": [655, 457, 264, 98], "900 K": [709, 510, 314, 136]}, "seebeck_coefficient_with_scattering_by_density_of_states_microvolt_per_K": {"300 K": [466, 274, 123, 32], "600 K": [588, 392, 208, 65], "900 K": [650, 452, 260, 95]}, "seebeck_coefficient_by_axis_microvolt_per_K": {"a": {"300 K": [552, 357, 180, 51], "600 K": [655, 457, 264, 98], "900 K": [709, 511, 315, 136]}, "c": {"300 K": [553, 358, 179, 52], "600 K": [655, 457, 264, 97], "900 K": [708, 510, 314, 135]}}, "conductivity_over_relaxation_time_1e18_per_ohm_m_s": {"300 K": [0.048, 0.48, 4.8, 50], "600 K": [0.049, 0.49, 4.9, 49], "900 K": [0.048, 0.48, 4.8, 48]}, "conductivity_over_relaxation_time_by_axis_1e18_per_ohm_m_s": {"a": {"300 K": [0.048, 0.48, 4.8, 49], "600 K": [0.049, 0.49, 4.9, 48], "900 K": [0.048, 0.48, 4.8, 48]}, "c": {"300 K": [0.048, 0.48, 4.9, 50], "600 K": [0.049, 0.49, 4.9, 49], "900 K": [0.049, 0.49, 4.9, 48]}}, "undoped_seebeck_coefficient_microvolt_per_K": {"900 K": -155}, "undoped_seebeck_coefficient_with_scattering_by_density_of_states_microvolt_per_K": {"900 K": -478}, "undoped_seebeck_coefficient_by_axis_microvolt_per_K": {"a": {"900 K": -167}, "c": {"900 K": -131}}, "undoped_conductivity_over_relaxation_time_1e18_per_ohm_m_s": {"900 K": 0.0001}, "undoped_conductivity_over_relaxation_time_by_axis_1e18_per_ohm_m_s": {"a": {"900 K": 0.0001}, "c": {"900 K": 0.0001}}, "undoped_carriers_of_each_sign_per_cm3": {"900 K": 930000000000000.0}, "fermi_level_below_the_valence_band_top_eV": {"300 K": [-0.09, -0.03, 0.05, 0.22], "600 K": [-0.25, -0.13, 0.0, 0.21], "900 K": [-0.43, -0.25, -0.06, 0.19]}, "conductivity_mass_in_electron_masses": {"300 K": [0.59, 0.59, 0.59, 0.57], "600 K": [0.58, 0.58, 0.58, 0.58], "900 K": [0.58, 0.58, 0.58, 0.59]}, "seebeck_mass_in_electron_masses": {"300 K": [1.6, 1.6, 1.7, 1.7], "600 K": [1.7, 1.8, 1.8, 1.7], "900 K": [1.8, 1.8, 1.8, 1.8]}, "highest_power_factor_over_relaxation_time_1e10_W_per_m_K2_s": {"300 K": 18, "600 K": 49, "900 K": 88}, "doping_at_that_power_factor_per_cm3": {"300 K": 3e+20, "600 K": 5e+20, "900 K": 1e+21}, "seebeck_coefficient_at_that_power_factor_microvolt_per_K": {"300 K": 112, "600 K": 136, "900 K": 136}, "gap_of_these_bands_eV": 1.89}, "structure": {"cell": {"a": 5.465, "c": 10.935}, "sites": [["Ga", "4a", 0, 0, 0], ["Al", "4b", 0, 0, 0.5], ["P", "8d", 0.2496, 0.25, 0.125]], "relaxed_in": "r²SCAN", "starting_structure": "a calculated one from the Alexandria database"}, "ground_state": {"method": "r²SCAN", "program": "dft", "energy_above_hull_meV_per_atom": 4, "magnetic_order": "none"}, "notes_on_the_results": {"notes": ["The bands have a gap of 1.89 eV, against a gap of 1.91 eV without spin–orbit coupling.", "Within 0.3 eV of their top, the valence bands have maxima at Γ (one valley, shared by 2 bands) and at Γ (one valley, 0.07 eV lower).", "The undoped values hang on the gap, and the coefficient above all on the assumption that electrons and holes have the same relaxation time. At 900 K they hold only for a perfect crystal, since a real one's defects can outnumber so few carriers. At 900 K the coefficient can be tens of μV/K off, since the sums count no state over 18 kT from the Fermi level. At 300 and 600 K the gap is too wide for the sums to give them.", "The highest power factor is sought among the dopings of 10¹⁷ to 10²¹ per cm³ that give the coefficient the carriers' own sign, and leave the Fermi level within 0.5 eV of the gap. At 900 K it is still rising at one of those limits."], "on_the_method": {"known_error": "In our only tests with gaps over 1 eV in r²SCAN, on three oxides and TiCoSb, whose gaps reach 2.2 eV, it fell short of all 14 measured coefficients, typically by a third."}}, "run_times": {"this_property": ["r²SCAN+SOC single point with band energies, 4 runs (8 atoms, 75 k-points): from 8 s (bands at 22 k-points) to 32 s (bands at 199 k-points) on 16 vCPUs, summing to 78 s.", "BoltzTraP2, band interpolation and Boltzmann transport (8 atoms, 18 bands, 332 irreducible k-points): 15 s on 4 vCPUs (Intel Xeon).", "BoltzTraP2, band interpolation and search for valleys (8 atoms, 18 bands, 332 irreducible k-points): 17 s on 4 vCPUs (Intel Xeon).", "Together these used 23 vCPU-minutes."]}}